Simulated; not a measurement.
{"formula": "Ba2ZnTe2F2", "space_group": "P-4m2", "property": "dielectric response", "method": {"name": "r²SCAN perturbation theory for the field, and r²SCAN+rVV10 finite displacements for the vibrations, at 0 K", "program": "dft", "known_error": "In our tests against measurements, in r²SCAN, electronic permittivities of main-group and closed-shell compounds were typically 4% too high (65 crystals), and static ones under 20 were 4% off (85, mostly measured at room temperature)."}, "notes": ["The indices and the reflectance, at normal incidence, hold well below the gap and above the vibrations, and the polarisability is by Clausius and Mossotti's relation. A single permittivity is a mean over directions, and the single index and the reflectance follow from the mean electronic permittivity. The principal indices are listed lowest first, and the birefringence is their spread.", "Tensors have x along a and y in the plane of a and b, and a Born tensor is that of the atom at its site's listed position, with a row for each direction of the field. An element's sites are numbered in the structure's order.", "The listed frequencies are harmonic, at Γ and transverse, with each degenerate set given once. Stability away from Γ wasn't calculated.", "The static permittivity is for a cell that keeps its shape, so it leaves out any part from a piezoelectric strain.", "The values leave out spin–orbit coupling.", "The remaining notes are on the crystal's structure and ground state.", "The gap in r²SCAN+rVV10 is typically 20 to 30% too narrow, by our tests.", "With spin–orbit coupling a gap in r²SCAN+rVV10 is usually too narrow, so it needn't be nearer the real one than the gap without."], "structure": {"cell": {"a": 4.426, "c": 9.392}, "sites": [["Ba", "2g", 0, 0.5, 0.3457], ["Zn", "1a", 0, 0, 0], ["Te", "2g", 0, 0.5, 0.8381], ["F", "1c", 0.5, 0.5, 0.5], ["F", "1d", 0, 0, 0.5]], "relaxed_in": "r²SCAN+rVV10", "starting_structure": "a calculated one from the Open Quantum Materials Database"}, "values": {"static_permittivity": 11.6, "electronic_permittivity": 5.23, "ionic_permittivity": 6.34, "refractive_index": 2.29, "principal_refractive_indices": [2.09, 2.379, 2.379], "birefringence": 0.289, "reflectance_below_the_gap": 0.153, "electronic_polarisability_Å3_per_formula_unit": 25.7, "static_permittivity_tensor": [[11.4, 0, 0], [0, 11.4, 0], [0, 0, 12.0]], "electronic_permittivity_tensor": [[5.66, 0, 0], [0, 5.66, 0], [0, 0, 4.37]], "born_charges_e": [{"site": "Ba", "mean": 2.93, "tensor": [[2.81, 0, 0], [0, 2.68, 0], [0, 0, 3.29]]}, {"site": "Zn", "mean": 1.94, "tensor": [[2.34, 0, 0], [0, 2.34, 0], [0, 0, 1.13]]}, {"site": "Te", "mean": -2.11, "tensor": [[-1.53, 0, 0], [0, -3.3, 0], [0, 0, -1.51]]}, {"site": "F1", "mean": -1.77, "tensor": [[-1.5, 0, 0], [0, -1.5, 0], [0, 0, -2.33]]}, {"site": "F2", "mean": -1.79, "tensor": [[-1.5, 0, 0], [0, -1.5, 0], [0, 0, -2.36]]}], "infrared_active_frequencies_cm-1": [64, 74, 77, 101, 148, 171, 207, 208, 243, 264], "permittivity_that_each_adds": [0.07, 1.31, 0.62, 0.32, 1.52, 0.53, 1.28, 0.0, 0.0, 0.69], "other_optical_frequencies_cm-1": [104, 136], "highest_polar_longitudinal_frequency_cm-1": 331}, "ground_state": {"method": "r²SCAN+rVV10", "program": "dft", "energy_above_hull_meV_per_atom": 2, "magnetic_order": "none"}, "notes_on_the_results": {"notes": ["Of the 6.34 that the ions add to the mean permittivity, 1.52 comes from the vibration at 148 cm⁻¹ (kinetic energy 49% Zn and 48% Te), 1.31 from that at 74 cm⁻¹ (50% Ba and 44% Te) and 1.28 from that at 207 cm⁻¹ (88% F and 12% Ba). The polar vibrations' mean frequency, weighted by what each adds and taken over inverse squares, is 112 cm⁻¹.", "The lowest optical vibration's kinetic energy is 55% Te, 23% Ba and 21% Zn, and the highest one's 84% F."]}, "run_times": {"this_property": ["r²SCAN+rVV10 finite-difference Γ-point phonons with their ground state (7 atoms, 72 k-points): 32 s on 16 vCPUs (Intel Xeon).", "r²SCAN DFPT permittivity and Born charges with their ground state (7 atoms, 72 k-points, 200-point k-mesh for the density and further k-points of its own for the field's response): 47 s on 4 vCPUs (AMD EPYC).", "Together these used 12 vCPU-minutes."]}}